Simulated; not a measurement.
{"formula": "YSc3As4", "space_group": "Cmmm", "property": "orbital make-up of the electronic states", "method": {"name": "r²SCAN, with Löwdin's projections of the states", "program": "our DFT code", "known_error": "In our tests on 61 crystals, our DFT code and VASP agreed within 0.05 eV on a centre and 1 point on a share nine times in ten, but another choice of orbitals often changes a share by 10 to 60% of itself, and typically moves a centre by 0.1 eV, or by 0.3 for an early metal's d and 0.7 for a metal's p."}, "notes": ["Our DFT code projects the states on free atoms' orbitals, made orthogonal by Löwdin's method, and our own script averages over energy, so counts and shares are approximate.", "A shell's centre is the mean energy of the middle 80% of its filled states, over all its element's atoms, and its marks are the means around their 10% and 90% points. Its count includes its share of the bonds, so a formally empty shell has one too.", "Energies are from the Fermi level, and states are counted down to −17 eV. A shell may have gaps between its marks, so its centre is a mean and needn't be a level. Weight in a distant band can pull a mark far out, and the centre too.", "Densities of states are of both spins, and are converged to about 5%, except beside narrow peaks and in dips. Those at the Fermi level are averaged over about 0.1 eV, so beside a steep edge they take in its tail.", "The rest of the states lies in shells that aren't named, such as most elements' outer s, or in no orbital, as between the atoms. Most metals' empty p shells aren't projected on, so their neighbours' counts and shares take in part of that weight.", "The d shells of Y and Sc are wide enough to take in part of the neighbours' states, so their weight in the filled states and at the Fermi level can be too high."], "structure": {"cell": {"a": 7.869, "b": 11.137, "c": 3.94}, "sites": [["Y", "2a", 0, 0, 0], ["Sc", "2b", 0.5, 0, 0], ["Sc", "4f", 0.25, 0.25, 0.5], ["As", "4h", 0.2604, 0, 0.5], ["As", "4i", 0, 0.2552, 0]], "relaxed_in": "r²SCAN", "starting_structure": "a calculated one from the Alexandria database"}, "values": {"filled_shells": {"Y 4d": {"electrons_per_atom": 2.0, "centre_eV": null, "lower_mark_eV": null, "upper_mark_eV": -1.3}, "Sc 3d": {"electrons_per_atom": 1.7, "centre_eV": null, "lower_mark_eV": null, "upper_mark_eV": -1.2}, "As 4s": {"electrons_per_atom": 1.6, "centre_eV": -10.6, "lower_mark_eV": -11.2, "upper_mark_eV": -9.8}, "As 4p": {"electrons_per_atom": 4.1, "centre_eV": -2.53, "lower_mark_eV": -4.0, "upper_mark_eV": -1.3}}, "states_at_the_fermi_level_per_eV_per_atom": 0.1, "mean_states_per_eV_per_atom_in_ranges_from_the_fermi_level": {"−1.5 to 0 eV": 0.3, "−0.3 to 0 eV": 0.085, "0 to 0.3 eV": 0.1, "0 to 1.5 eV": 0.27}, "shares_at_the_fermi_level_percent": {"Sc 3d": 46, "As 4p": 36, "Y 4d": 15, "the rest": 3}, "states_at_the_fermi_level_per_eV_per_atom_of_its_element": {"Y 4d": 0.12, "Sc 3d": 0.13, "As 4s": 0.0, "As 4p": 0.075}}, "ground_state": {"method": "r²SCAN", "program": "our DFT code", "energy_above_hull_meV_per_atom": 21, "magnetic_order": "none"}, "notes_on_the_results": {"notes": ["Part of Y 4d lies far down, among the s bands, which pull its lower mark down to −9.8 eV, and can pull its centre too, which comes out at −3.19 eV, so neither is given as a value.", "Part of Sc 3d lies far down, among the s bands, which pull its lower mark down to −7.2 eV, and can pull its centre too, which comes out at −2.39 eV, so neither is given as a value.", "Within 1.5 eV of the Fermi level the density of states, per eV and atom and averaged over about 0.1 eV, is highest (0.82) at the lower end of that range. Within 1.5 eV of the Fermi level it is lowest (0.083) at −0.10 eV."]}, "run_times": {"this_property": ["Our DFT code, r²SCAN single point with density of states (8 atoms, 324 k-points, 1,700-point k-mesh for the density of states): 19 s on 16 vCPUs (AMD EPYC)."]}}